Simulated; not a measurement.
{"material": "amorphous Ti₃₆Zr₂₇Ta₂₄Al₁₃ oxide", "family": "amorphous high-κ oxides", "design": {"base": "Ti", "second": "Zr", "second_percent": 27, "third": "Al", "third_percent": 13, "fourth": "Ta", "fourth_percent": 24, "nitrogen": 0}, "nominal_atomic_percent": {"Al": 4.26, "O": 67.27, "Ta": 7.86, "Ti": 11.78, "Zr": 8.84}, "method": "One cell of this glass, which learned potentials quenched from the melt and DFT then relaxed. One cell's values scatter about the glass's. Springs kept the hot anions from pairing. So fast a quench leaves more disorder than a real glass has, and the composition may really crystallise or unmix. VASP then calculated the cells in r²SCAN+rVV10 at one k-point, without spin. A cell counts as relaxed if no force is over 0.15 eV/Å. A learned potential proposes how the ions follow a strain or a field, and directions in which it slides are pinned. That can leave one cell's modulus a fifth too high. The moduli are Voigt's averages, an upper bound. Neighbours are counted within 1.32 times the cation's usual distance to its three nearest anions, and their means are over the cations. The mean bond length averages each kind of bond's median. The formation energy is from the elements' crystals and molecules, whose runs had their own cutoff and k-meshes, with no correction. The electrons' responses are plain r²SCAN's. The spectrum is of independent electrons on a finer mesh, with the empty bands raised by HSE06's shift. Tauc's line is fitted where α is 30,000 to 200,000 per cm, and no gap is given where it ends well below the cells' lowest transitions. The index is at 633 nm, from ε∞ in a finite field, with that spectrum's dispersion.", "check_against_measurements": {"summary": "Against measurements on dense films and bulk glasses of oxides and oxynitrides, this method's mean error, and its root-mean-square error in a change, were: density 1% low and 5% (45 cases); Young's modulus 18% low and 21% (29 cases); index 1% high and 3% (34 cases); dielectric constant κ 3% low and 37% (76 cases); Tauc gap 13% low and 23% (31 cases, and 1 with no value). Over amorphous materials of all sorts, they were 1% high and 2% for 50 bond lengths, and 1% high and 13% for 53 coordination numbers. No formation energy or thermal conductivity was compared.", "properties": {"density": {"bar": "met", "least_change_taken_as_resolved": "12%"}, "Young's modulus": {"bar": "missed, with an error in a change of 21% (23% among films), against a bar of 11% and 64% for predicting no change", "least_change_taken_as_resolved": "26%"}, "refractive index": {"bar": "missed, with an error in a change of 4.1% among films, against a bar of 3.5% and 19% for predicting no change", "least_change_taken_as_resolved": "7%"}, "dielectric constant κ": {"bar": "missed, with an error in a change of 37% (45% among films), against a bar of 15% and 90% for predicting no change", "least_change_taken_as_resolved": "57%"}, "Tauc gap": {"bar": "missed, with an error in a change of 23%, against a bar of 9% and 39% for predicting no change", "least_change_taken_as_resolved": "26%"}, "mean bond length": {"bar": "missed, with an error in a change of 2.7% among films, against a bar of 2% and 22% for predicting no change", "least_change_taken_as_resolved": "4%"}, "mean coordination number": {"bar": "missed, with an error in a change of 13% (15% among films), against a bar of 10% and 69% for predicting no change", "least_change_taken_as_resolved": "17%"}}}, "atoms_in_the_cell": {"Al": 4, "O": 68, "Ta": 8, "Ti": 12, "Zr": 9}, "density_g_per_cm3": 5.444, "youngs_modulus_gpa": 124.654, "mean_coordination": 5.818, "mean_bond_length_angstrom": 2.002, "formation_energy_ev_per_atom": -3.313, "static_dielectric_constant": 19.766, "refractive_index": 2.173, "tauc_gap_ev": 4.24, "bulk_modulus_gpa": 106.404, "shear_modulus_gpa": 47.769, "electronic_dielectric_constant": 4.517, "hse06_gap_between_levels_at_gamma_ev": 4.145, "failures": [], "structure_from_the_learned_potential": {"cubic_cell_side_angstrom": 10.755, "positions_angstrom": {"Al": [[10.264, 1.995, 8.012], [2.684, 10.544, 2.612], [10.549, 8.39, 6.752], [5.041, 10.171, 8.016]], "O": [[0.686, 6.762, 7.486], [7.745, 0.924, 7.469], [0.012, 7.746, 5.016], [7.972, 2.409, 4.81], [2.561, 7.014, 10.629], [9.82, 8.047, 2.724], [4.837, 7.141, 6.361], [9.501, 5.517, 8.781], [1.275, 9.474, 6.727], [6.558, 1.724, 10.56], [6.459, 9.088, 7.586], [0.284, 2.716, 0.175], [10.386, 7.827, 0.1], [2.267, 5.182, 8.674], [6.672, 10.596, 5.13], [0.52, 5.112, 10.649], [2.085, 1.486, 2.451], [2.82, 2.219, 9.83], [7.561, 6.768, 2.814], [1.204, 3.545, 5.339], [5.233, 3.706, 8.323], [5.135, 7.873, 3.853], [2.158, 8.907, 1.889], [4.102, 10.563, 3.708], [8.963, 2.699, 8.975], [2.969, 4.478, 0.488], [3.21, 4.104, 3.874], [6.968, 8.807, 1.641], [8.863, 9.727, 0.277], [1.639, 6.347, 3.275], [2.597, 5.805, 6.085], [0.475, 3.549, 2.702], [2.688, 8.158, 4.705], [8.713, 5.922, 0.747], [4.122, 9.822, 9.473], [5.293, 1.071, 8.474], [9.38, 9.814, 6.05], [4.608, 8.001, 0.755], [7.621, 7.688, 9.945], [4.291, 9.866, 6.426], [1.493, 9.019, 9.697], [5.114, 2.337, 4.98], [9.741, 8.707, 8.467], [10.001, 1.458, 3.355], [9.352, 5.008, 3.538], [5.019, 4.818, 5.588], [2.564, 1.159, 5.604], [3.984, 6.049, 2.358], [7.643, 5.463, 5.26], [8.99, 7.177, 6.708], [3.018, 3.552, 6.998], [6.577, 1.091, 2.604], [7.418, 3.752, 6.957], [0.669, 3.343, 8.25], [10.009, 1.824, 6.254], [7.018, 6.345, 7.956], [7.388, 8.168, 5.095], [10.063, 4.743, 6.206], [10.583, 0.523, 8.865], [8.353, 3.393, 1.303], [1.414, 10.072, 3.929], [7.293, 4.316, 9.823], [3.59, 10.679, 0.998], [6.591, 4.023, 3.101], [4.859, 6.083, 9.446], [6.05, 5.951, 0.928], [0.394, 0.052, 0.852], [4.755, 2.581, 1.255]], "Ta": [[8.742, 7.968, 1.149], [8.463, 0.623, 5.851], [6.619, 3.877, 5.09], [1.2, 4.825, 6.906], [5.679, 8.599, 5.612], [10.47, 9.858, 10.031], [3.058, 8.955, 0.129], [0.366, 1.665, 1.85]], "Ti": [[8.534, 5.313, 7.211], [1.75, 3.637, 9.873], [8.045, 4.988, 2.294], [5.862, 7.548, 2.129], [1.151, 8.188, 3.587], [6.697, 5.99, 9.879], [7.915, 8.027, 8.151], [6.506, 2.504, 1.514], [2.439, 10.027, 5.579], [5.548, 0.793, 4.053], [4.067, 6.011, 0.475], [3.109, 2.825, 5.371]], "Zr": [[4.284, 5.185, 7.573], [2.109, 4.642, 2.374], [4.441, 1.248, 10.426], [10.119, 3.199, 4.511], [6.849, 2.51, 8.618], [8.899, 7.013, 4.497], [0.766, 6.783, 9.513], [3.665, 6.343, 4.449], [9.42, 4.131, 10.371]]}}, "structure_relaxed_by_dft": {"cubic_cell_side_angstrom": 10.72, "positions_angstrom": {"Al": [[10.236, 1.987, 7.974], [2.682, 10.488, 2.611], [10.524, 8.356, 6.739], [5.025, 10.135, 7.994]], "O": [[0.692, 6.763, 7.467], [7.724, 0.917, 7.443], [0.016, 7.713, 5.016], [7.928, 2.396, 4.785], [2.536, 6.967, 10.631], [9.789, 8.06, 2.731], [4.802, 7.115, 6.368], [9.505, 5.516, 8.766], [1.264, 9.459, 6.721], [6.56, 1.727, 10.537], [6.426, 9.064, 7.562], [0.318, 2.685, 0.171], [10.347, 7.815, 0.111], [2.255, 5.173, 8.65], [6.625, 10.558, 5.127], [0.55, 5.084, 10.679], [2.092, 1.466, 2.473], [2.829, 2.173, 9.783], [7.545, 6.776, 2.796], [1.176, 3.532, 5.336], [5.251, 3.728, 8.259], [5.111, 7.791, 3.833], [2.156, 8.859, 1.893], [4.108, 10.475, 3.703], [8.949, 2.7, 8.939], [2.998, 4.423, 0.451], [3.132, 4.096, 3.82], [6.929, 8.801, 1.631], [8.832, 9.721, 0.28], [1.605, 6.35, 3.245], [2.569, 5.783, 6.049], [0.456, 3.527, 2.696], [2.684, 8.142, 4.694], [8.7, 5.915, 0.744], [4.123, 9.784, 9.454], [5.284, 1.066, 8.458], [9.349, 9.768, 6.038], [4.606, 7.956, 0.73], [7.617, 7.671, 9.909], [4.263, 9.836, 6.422], [1.49, 8.965, 9.652], [5.094, 2.339, 4.944], [9.709, 8.689, 8.441], [9.958, 1.43, 3.372], [9.302, 4.999, 3.516], [4.97, 4.81, 5.526], [2.568, 1.16, 5.565], [3.944, 6.004, 2.32], [7.592, 5.464, 5.263], [8.958, 7.166, 6.692], [3.01, 3.542, 6.972], [6.597, 1.058, 2.597], [7.418, 3.73, 6.92], [0.668, 3.332, 8.216], [9.967, 1.822, 6.227], [7.003, 6.334, 7.922], [7.345, 8.153, 5.079], [10.017, 4.769, 6.162], [10.578, 0.532, 8.833], [8.342, 3.382, 1.303], [1.402, 10.049, 3.919], [7.294, 4.311, 9.789], [3.577, 10.625, 1.008], [6.561, 4.018, 3.091], [4.856, 6.077, 9.413], [6.045, 5.92, 0.934], [0.423, 0.041, 0.857], [4.743, 2.54, 1.285]], "Ta": [[8.707, 7.961, 1.159], [8.427, 0.609, 5.812], [6.577, 3.856, 5.071], [1.173, 4.821, 6.89], [5.624, 8.571, 5.576], [10.448, 9.833, 10.0], [3.045, 8.91, 0.131], [0.373, 1.649, 1.87]], "Ti": [[8.494, 5.28, 7.201], [1.769, 3.592, 9.834], [7.996, 4.988, 2.271], [5.837, 7.521, 2.113], [1.127, 8.176, 3.582], [6.696, 5.983, 9.839], [7.898, 8.03, 8.11], [6.497, 2.48, 1.524], [2.431, 9.996, 5.57], [5.528, 0.792, 4.026], [4.064, 5.976, 0.451], [3.073, 2.84, 5.332]], "Zr": [[4.256, 5.204, 7.535], [2.052, 4.671, 2.293], [4.445, 1.215, 10.405], [10.07, 3.195, 4.493], [6.832, 2.5, 8.587], [8.863, 6.991, 4.502], [0.753, 6.752, 9.499], [3.624, 6.297, 4.411], [9.417, 4.111, 10.351]]}}, "run_times": ["melt and quench on the learned potential PET-MAD-S 1.6 (with VASP's single points, to correct its pressure), 6 runs (98 to 101 atoms): 6,757 to 7,482 s each on 4 vCPUs (AMD EPYC).", "r²SCAN+rVV10 relaxation in VASP, 6 runs (98 to 101 atoms): 477 to 7,625 s each on 16 vCPUs (AMD EPYC).", "r²SCAN response to a field in VASP, 4 runs (100 to 101 atoms): 2,042 to 2,619 s each on 16 vCPUs (AMD EPYC).", "r²SCAN+rVV10 force constants in VASP, 4 runs (100 to 101 atoms): 539 to 791 s each on 16 vCPUs (AMD EPYC).", "r²SCAN+rVV10 elastic constants in VASP, 6 runs (98 to 101 atoms): 973 to 1,561 s each on 16 vCPUs (AMD EPYC, Intel Xeon).", "HSE06 levels in VASP, 4 runs (100 to 101 atoms): 219 to 470 s each on 16 vCPUs (AMD EPYC).", "r²SCAN optical spectrum in VASP, 4 runs (100 to 101 atoms): 872 to 1,136 s each on 16 vCPUs (AMD EPYC)."]}